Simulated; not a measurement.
{"fragment": "CH3", "formula": "CH3", "covered_by": "C2H5*, 4 in the cell, or 2.9 a nm²", "face": "Al₃Ta(110)", "about": "Part of a network of reactions for the thermal atomic layer deposition of Al3Ta on itself. The slab was cut from the crystal at rev-vdW-DF2's lattice (a = 3.846, c = 8.550 Å), and is 8.1 Å thick, with its lowest 57% of atoms held and Al outermost. In rev-vdW-DF2 it had the lowest surface energy of 23 endings of 9 low-index faces that aren't polar, each in its smallest cell, at chemical potentials midway between those of the film's equilibria with its two neighbouring solids. In rev-vdW-DF2's tests of this slab with Cl, CO and an adatom, a finer k-mesh than the energies' moved an energy of adsorption by up to 0.01 eV (0.7%), a wider cell (where the site was the same) by 0.01 eV (0.6%), and more held layers by 0.04 eV (2.3%), where the percentages are of those energies' mean size.", "method": "Plane-wave PAW DFT in our DFT code. rev-vdW-DF2 made the structures and vibrations, from starts that learned potentials proposed, and r²SCAN+rVV10, optB88-vdW and RPBE are single points on those structures. optB88-vdW is close kin to rev-vdW-DF2, so their agreement shows little. RPBE has no dispersion, so it binds large fragments too weakly, to the slab and to each other. A star marks what is adsorbed. Energies are electronic, with no zero-point energy unless they say so. PET-MAD ran with D3 dispersion. The slab is Al66Ta18, with its lowest 48 atoms held, in a cell of 1.40 nm² by 25 Å, with a dipole correction. Its k-mesh is 2×2 shifted for structures and 3×3 for energies, which are extrapolated from a Gaussian smearing of 0.2 eV. Each energy had a search for lower electronic states. rev-vdW-DF2's also tested for a magnet, and the other methods have spin only where it found one. In a bond or a structure the slab's atoms are marked (s) and the layer's (l), and z is from the slab's highest atom under the layer alone. Atoms count as bonded within 1.22 times the sum of their covalent radii plus 0.1 Å, and hollows of different stacking aren't told apart. Wavenumbers are with the slab held still, so by the reduced mass the stretch of a bond to one of its atoms is too low, by up to about half where that atom is much the lighter. The layer is held still too, so the stretch of a heavy atom's bond to one of its light atoms can be several times too low. The layer's copies are spectators, and whatever the equation names is added to them. Every structure has that same count, which stay whole on the slab but are arranged anew, and its energy is taken against the layer alone, as its own search arranged it, which needn't be the lowest way. What is added can squeeze the spectators into the rest of a small cell, which can cost more than on a wide face at this coverage. Only a metal atom that is added, bare or in a complex, may bond to spectators, and not if one of its ligands is their like. Any other bond to one counts as another species, and so as another step. Whether such a layer would form, or last at a process's temperature, isn't tested here.", "the_layer_alone_in_rev-vdW-DF2": {"copies_by_their_bonds": {"C to 1 Al": 4}}, "known_errors": ["Against 9 binding energies of H, O and small molecules on Ru, Rh and Ir, derived from measurements, the mean absolute error was 0.33 eV (29% of the mean size) in rev-vdW-DF2, 0.49 (43%) in r²SCAN+rVV10, 0.33 (29%) in optB88-vdW and 0.29 (25%) in RPBE. In rev-vdW-DF2, all of them were too strong. RPBE's error is mostly that of NH₃ and two alkanes, which it binds too weakly or not at all. In rev-vdW-DF2, 7 differences between them of over 0.2 eV (0.61 on average) were 25% off, and 100% had the right sign. So rev-vdW-DF2 missed our pass mark (0.2 eV and 25%, with differences under 50% off and 85% right in sign). Trends between faces are barely tested. No measured case had a halogen, a precursor or a large ligand, or was on Mo or a compound.", "That check is of clean faces. Among spectators only two values were checked, water's binding among O on Ru and CO's barrier to burning among O on Rh (with 0.44 of a layer, against the measured 0.5), and the mean absolute error was 0.18 eV (20% of the mean size) in rev-vdW-DF2, 0.33 (37%) in r²SCAN+rVV10, 0.18 (21%) in optB88-vdW and 0.27 (30%) in RPBE. These are too few for a pass.", "A lower arrangement may exist. A fragment that is no step's reactant has seldom had such a start.", "Of 161 random states and tops on covered faces, a search twice as long from another seed found one lower by over 0.1 eV for 29 (18%), by 1.12 eV at most, and only a higher one for 25. It found one for 1 of the 2 that had none.", "In 14 random cases with no spin in the narrower cells, VASP's r²SCAN+rVV10 gave the saddles' heights over their two ends within 0.008 eV of this program's on average (1.0% of their mean size), and 0.04 eV at worst."], "search": "The learned potential PET-MAD relaxed 68 starts, and then 32 changes to the lowest. Some were set aside, as a spectator broke up (7 starts); a spectator rose out of contact with the slab (6 starts). Another learned potential relaxed the lowest again. DFT relaxed 5 of the proposed structures.", "reaction": "CH3(g) → CH3*", "its_energy_eV": {"covered": {"rev-vdW-DF2": -1.96, "r²SCAN+rVV10": -1.75, "optB88-vdW": -1.98, "RPBE": -1.58, "range": "0.40 eV, 22% of their mean size (0.23 eV without RPBE)", "signs": "agree"}, "clean": {"rev-vdW-DF2": -2.13, "r²SCAN+rVV10": -1.94, "optB88-vdW": -2.14, "RPBE": -1.8}}, "rise_from_the_clean_face_eV": {"rev-vdW-DF2": 0.17, "r²SCAN+rVV10": 0.19, "optB88-vdW": 0.16, "RPBE": 0.21, "range": "0.05 eV, 27% of their mean size (0.03 eV without RPBE)", "signs": "agree"}, "in_rev-vdW-DF2": {"bonded": "C to 1 Al", "bonded_on_the_clean_face": "C to 1 Al", "bonds_to_the_slab_Å": {"C1–Al(s)": [2.01]}, "own_bonds_Å": {"C1–H2": 1.1, "C1–H3": 1.1, "C1–H4": 1.1}, "bader_charge_e": -0.71, "bader_charges_e": {"C1": -0.69, "H2": -0.01, "H3": -0.0, "H4": -0.01}, "work_function_eV": {"the_layer_alone": 4.45, "with_it": 4.54}, "to_the_nearest_spectators_Å": ["H3–H(l) 2.82", "H2–H(l) 2.83", "H4–H(l) 3.30"], "structure_Å": "C1 0.00 0.00 2.00; H2 0.74 0.76 2.30; H3 0.31 -0.97 2.43; H4 -0.96 0.29 2.44; Al(s) -0.09 -0.12 0.00; H(l) 1.82 -3.34 2.36; H(l) 0.43 3.57 2.35; H(l) -2.43 3.24 2.33"}, "run_times": ["a search for a fragment's layers with the learned potential PET-MAD (210 atoms): 9,324 s on 16 vCPUs (AMD EPYC).", "anneals by molecular dynamics, and relaxations with a learned potential, and not DFT (112 atoms): 101 s on one shared H100.", "relaxations with a learned potential, and not DFT, 2 runs (112 to 116 atoms): 1 to 2 s each on one shared H100.", "rev-vdW-DF2 relaxation of a slab in our DFT code, 10 runs (112 to 116 atoms): 167 to 1,109 s each on 16 vCPUs (AMD EPYC, Intel Xeon).", "rev-vdW-DF2 single point on a slab in our DFT code, with a search for lower electronic states, 4 runs (112 to 116 atoms): 22 to 701 s each on 16 vCPUs (AMD EPYC, Intel Xeon).", "a search for a fragment's poses with the learned potential PET-MAD (88 atoms): 122 s on 16 vCPUs (Intel Xeon).", "a search for a fragment's poses among spectators with the learned potential PET-MAD (116 atoms): 384 s on 16 vCPUs (AMD EPYC).", "r²SCAN+rVV10 single point on a slab in our DFT code, with a search for lower electronic states, 2 runs (112 to 116 atoms): 187 to 188 s each on 16 vCPUs (Intel Xeon).", "optB88-vdW single point on a slab in our DFT code, with a search for lower electronic states, 2 runs (112 to 116 atoms): 90 to 134 s each on 16 vCPUs (Intel Xeon).", "RPBE single point on a slab in our DFT code, with a search for lower electronic states, 2 runs (112 to 116 atoms): 47 to 109 s each on 16 vCPUs (AMD EPYC, Intel Xeon).", "rev-vdW-DF2 force constants of an adsorbate by finite differences in our DFT code (116 atoms): 743 s on 16 vCPUs (Intel Xeon)."]}